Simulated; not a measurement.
{"material": "amorphous SiO₂/largely crystalline HfO₂ with an oxide layer of 50% Hg and 50% Sc", "family": "dipole layers between amorphous silica and largely crystalline hafnia", "design": {"dopant": "Sc", "codopant": "Hg", "share": 50}, "added_cations_1e14_per_cm2": {"Hg": 3.63, "Sc": 3.63}, "method": "Learned potentials made this structure. NEP89 quenched the two films, and PET-MAD relaxed them, and then, with every mass set to 25 u, melted the middle of the stack at 5000 K, held it at 3200 K for 4.5 ps, cooled it to 1400 K in 9 ps and then to 100 K, and relaxed it. r²SCAN at 500 eV (PAW, Γ point, dipole correction) then relaxed it for up to 12 steps, towards 0.12 eV/Å. Atoms tagged 0 stayed where the potentials put them, and those tagged 2 moved as one body. The undoped stacks' and crystalline oxides' values were calculated beforehand in the DFT code, with the same PAW files. A threshold shift is the vacuum step of a blank, which is the same stack with a layer of HfO₂, less this stack's.", "check_against_measurements": "This method missed its check: for six elements, differences between mean shifts were 0.32 V off, where 0.25 was allowed and predicting no change gives 0.44. That supports a large change's direction, and not its size. The other quantities are unchecked. No measured shift was compared for Hg. Measured with Sc alone, in other stacks: −0.05 V for a whole film of its oxide, with fixed charge taken out (Adachi et al., ECS Transactions 11(4), 157, 2007).", "limits": "There is no silicon channel, gate metal or fixed charge, and the layer was put at the interface by hand. The potentials have no explicit long-range electrostatics. PET-MAD's energies favour large dipoles more than r²SCAN's do, so it probably exaggerates differences between layers. The slab's free faces can set its gap. The melt's height is fixed by an assumed volume for each oxide, which the added thickness mostly repeats.", "note": "This is one small glass. Its step scatters from glass to glass by 0.6 to 1.2 V, depending on the layer, so only the mean of many is a prediction. A state's shares are as the DFT code divides it among the atoms, and another division would give other shares.", "zero_of_the_shifts": "The blank only adds HfO₂ to HfO₂, which should shift nothing, yet its vacuum step lies 0.26 ± 0.05 V from that of the stack with no layer, for an unknown cause. So the zero of these shifts is unsure by about that much, and those from the blank were mostly more negative than the measured ones.", "r2SCAN": {"vacuum_step_hafnia_less_silica_eV": -0.864, "slab_gap_eV": 2.002, "highest_filled_state_shares": {"O": 0.95, "Si": 0.0, "Hf": 0.05, "Sc": 0.0, "Hg": 0.0}, "lowest_empty_state_shares": {"O": 0.39, "Si": 0.02, "Hf": 0.02, "Sc": 0.01, "Hg": 0.55}, "threshold_shift_V": -0.559, "largest_force_left_eV_per_angstrom": 1.714, "dopants": {"Hg": {"effective_coordination_number": 2.01, "oxygen_bond_angstrom": 2.155, "share_of_its_oxygens_on_Si": 0.88, "share_of_its_oxygens_on_Hf": 0.12}, "Sc": {"effective_coordination_number": 4.47, "oxygen_bond_angstrom": 2.04, "share_of_its_oxygens_on_Si": 0.61, "share_of_its_oxygens_on_Hf": 0.44}}, "Si_O_Si_bridges": 40, "oxygens_on_one_Si": 16, "O_O_bonds": 1}, "structure_from_the_learned_potentials": {"cell_angstrom": [10.5, 10.5, 29.0], "elements": "O O Si O O O O O O Si Si O Si Si Si O O O Si O O O Si O O O Si Si O O Si O O O Si O Si O O Si O O O O O Si O Si O Si Si O O Si Si Si O O O O O Si O O O O Si Si O O O O Hf Hf O Hf O O Hf O Hf O O Hf Hf O Hf O Hf O O O O O O Hf O O O O O Hf O Hf O O Hf Hf O O Hf O O O O O O O O O Hf O O O O Hf O O Hf Hf Hf O O Hf O Hf Hf O O O O O Hf O O Sc O O Sc Hg Hg O O O O Sc Hg Sc O O Hg O", "tags": "100001000111110101000100000111101001000111011101100111001001000100101010111212121111222121222211111122111121212122212122121122121111222222221122111111111111111111", "positions_angstrom": [[5.629, 4.67, 10.318], [2.27, 1.735, 8.543], [4.449, 5.534, 6.346], [8.019, 7.15, 5.353], [8.524, 3.012, 6.577], [0.4, 4.744, 10.682], [5.318, 6.712, 5.605], [0.569, 9.319, 8.793], [6.514, 10.289, 7.843], [2.726, 1.708, 10.147], [3.051, 7.481, 11.909], [5.665, 9.062, 9.784], [0.945, 1.106, 14.806], [0.092, 0.968, 11.682], [6.81, 8.898, 8.661], [3.061, 3.086, 19.829], [5.598, 1.404, 5.98], [8.306, 9.055, 9.303], [6.651, 0.181, 6.245], [6.735, 7.722, 7.551], [9.37, 0.597, 7.997], [9.849, 7.762, 15.877], [8.494, 4.187, 7.69], [1.124, 5.967, 8.469], [9.398, 8.479, 7.044], [2.342, 7.92, 7.322], [1.857, 1.486, 6.955], [9.637, 3.747, 10.366], [2.945, 3.217, 10.647], [7.302, 8.493, 15.291], [6.848, 9.102, 16.726], [7.057, 4.287, 8.39], [1.864, 2.277, 15.418], [2.818, 5.676, 6.252], [5.484, 4.293, 8.735], [10.16, 0.813, 15.8], [4.62, 2.615, 6.478], [8.17, 0.663, 5.808], [8.886, 5.684, 7.274], [4.235, 9.779, 10.13], [2.27, 4.917, 14.306], [7.279, 6.864, 10.96], [1.88, 10.378, 6.724], [2.056, 6.871, 10.781], [9.883, 2.323, 11.067], [0.767, 6.217, 10.053], [4.791, 5.529, 7.941], [8.624, 7.625, 14.803], [4.157, 0.872, 10.474], [1.972, 9.331, 7.957], [1.638, 6.504, 7.002], [8.248, 4.378, 10.876], [9.71, 10.163, 11.464], [6.924, 5.318, 11.196], [9.27, 1.555, 6.674], [6.573, 7.714, 5.931], [10.034, 7.178, 10.28], [0.367, 1.914, 6.396], [4.869, 4.063, 5.746], [8.052, 6.06, 14.834], [4.868, 2.918, 8.08], [9.285, 6.987, 6.392], [3.149, 9.836, 8.949], [3.724, 8.848, 11.321], [9.59, 3.572, 8.718], [6.321, 9.27, 5.458], [6.606, 5.311, 14.349], [9.541, 9.507, 8.3], [1.58, 0.908, 10.988], [3.066, 2.214, 6.158], [3.991, 6.292, 12.411], [0.346, 6.641, 6.0], [4.805, 4.242, 19.443], [8.533, 4.358, 16.368], [10.262, 0.386, 19.999], [3.025, 0.635, 22.11], [6.385, 0.437, 20.01], [8.275, 9.726, 21.631], [4.823, 9.571, 19.509], [6.524, 7.321, 23.644], [10.031, 1.188, 17.821], [5.493, 8.465, 17.441], [10.325, 5.583, 19.687], [6.468, 1.693, 18.283], [10.024, 5.882, 22.121], [3.021, 4.508, 23.595], [8.278, 3.218, 23.217], [7.933, 8.376, 17.811], [4.776, 8.469, 23.215], [6.394, 3.101, 19.63], [1.276, 6.998, 21.829], [4.773, 1.753, 21.824], [4.775, 7.0, 21.826], [3.023, 9.759, 23.578], [9.879, 8.161, 19.867], [8.396, 9.505, 19.577], [2.208, 4.98, 17.59], [1.743, 0.101, 17.768], [8.35, 2.674, 17.355], [1.163, 7.679, 18.057], [10.023, 7.32, 23.644], [3.025, 5.882, 22.121], [2.984, 0.353, 20.016], [1.438, 4.371, 19.411], [4.695, 0.479, 18.107], [10.293, 5.286, 16.906], [6.524, 5.885, 22.118], [3.031, 1.657, 18.381], [10.029, 2.068, 23.638], [9.846, 3.55, 15.068], [8.275, 8.472, 23.216], [5.357, 6.144, 14.871], [8.28, 4.477, 21.638], [1.279, 1.752, 21.819], [1.27, 9.724, 21.631], [6.275, 5.698, 20.081], [6.527, 9.764, 23.587], [3.214, 8.359, 19.282], [4.78, 9.725, 21.632], [10.03, 4.51, 23.595], [1.181, 9.394, 19.421], [3.025, 2.065, 23.644], [7.983, 5.815, 17.785], [8.999, 8.001, 13.313], [4.77, 4.474, 21.638], [4.774, 3.218, 23.219], [1.72, 10.175, 14.859], [6.525, 4.511, 23.589], [3.071, 6.804, 17.911], [6.462, 6.859, 18.53], [9.78, 6.862, 18.13], [2.979, 5.685, 19.95], [8.273, 7.001, 21.827], [10.027, 0.633, 22.111], [6.525, 2.071, 23.64], [1.275, 8.468, 23.215], [6.525, 0.635, 22.112], [3.027, 7.318, 23.647], [10.024, 9.762, 23.586], [8.276, 1.752, 21.824], [2.493, 8.035, 13.342], [0.938, 2.648, 18.311], [1.278, 3.217, 23.217], [1.275, 4.473, 21.636], [0.368, 1.343, 13.28], [0.981, 8.966, 16.327], [2.791, 7.594, 16.09], [6.526, 8.396, 19.891], [3.484, 6.54, 14.448], [3.744, 9.889, 13.968], [2.651, 4.082, 12.452], [8.268, 0.707, 18.603], [6.852, 3.95, 15.213], [4.852, 5.797, 17.966], [6.606, 5.003, 12.764], [8.847, 8.223, 11.387], [6.072, 0.579, 14.245], [1.182, 4.138, 15.827], [4.629, 2.897, 17.805], [6.802, 0.194, 16.578], [8.366, 1.922, 14.435], [10.125, 9.614, 17.875]]}, "structure_after_r2SCAN": {"cell_angstrom": [10.5, 10.5, 29.0], "elements": "O O Si O O O O O O Si Si O Si Si Si O O O Si O O O Si O O O Si Si O O Si O O O Si O Si O O Si O O O O O Si O Si O Si Si O O Si Si Si O O O O O Si O O O O Si Si O O O O Hf Hf O Hf O O Hf O Hf O O Hf Hf O Hf O Hf O O O O O O Hf O O O O O Hf O Hf O O Hf Hf O O Hf O O O O O O O O O Hf O O O O Hf O O Hf Hf Hf O O Hf O Hf Hf O O O O O Hf O O Sc O O Sc Hg Hg O O O O Sc Hg Sc O O Hg O", "tags": "100001000111110101000100000111101001000111011101100111001001000100101010111212121111222121222211111122111121212122212122121122121111222222221122111111111111111111", "positions_angstrom": [[5.584, 4.646, 10.306], [2.27, 1.735, 8.543], [4.449, 5.534, 6.346], [8.019, 7.15, 5.353], [8.524, 3.012, 6.577], [0.358, 4.691, 10.696], [5.318, 6.712, 5.605], [0.569, 9.319, 8.793], [6.514, 10.289, 7.843], [2.704, 1.614, 10.125], [3.009, 7.351, 11.841], [5.665, 9.034, 9.803], [0.576, 0.96, 14.844], [0.082, 0.933, 11.711], [6.81, 8.898, 8.661], [2.626, 2.974, 19.575], [5.598, 1.404, 5.98], [8.311, 9.044, 9.326], [6.651, 0.181, 6.245], [6.735, 7.722, 7.551], [9.37, 0.597, 7.997], [9.485, 7.228, 15.885], [8.494, 4.187, 7.69], [1.124, 5.967, 8.469], [9.398, 8.479, 7.044], [2.342, 7.92, 7.322], [1.857, 1.486, 6.955], [9.612, 3.687, 10.359], [2.88, 3.121, 10.65], [7.135, 8.297, 15.055], [6.57, 8.966, 16.421], [7.057, 4.287, 8.39], [1.528, 1.921, 15.805], [2.818, 5.676, 6.252], [5.484, 4.293, 8.735], [9.557, 0.998, 15.546], [4.62, 2.615, 6.478], [8.17, 0.663, 5.808], [8.886, 5.684, 7.274], [4.228, 9.725, 10.126], [2.17, 4.661, 14.248], [7.299, 6.776, 10.965], [1.88, 10.378, 6.724], [2.157, 6.627, 10.71], [9.882, 2.263, 11.077], [0.776, 6.132, 10.037], [4.791, 5.529, 7.941], [8.35, 7.272, 14.682], [4.128, 0.802, 10.54], [1.972, 9.331, 7.957], [1.638, 6.504, 7.002], [8.212, 4.266, 10.898], [9.693, 10.121, 11.665], [6.902, 5.234, 11.134], [9.27, 1.555, 6.674], [6.573, 7.714, 5.931], [10.126, 7.18, 10.303], [0.367, 1.914, 6.396], [4.869, 4.063, 5.746], [7.701, 5.732, 14.781], [4.868, 2.918, 8.08], [9.285, 6.987, 6.392], [3.149, 9.836, 8.949], [3.637, 8.766, 11.295], [9.59, 3.572, 8.718], [6.321, 9.27, 5.458], [6.355, 4.901, 14.211], [9.541, 9.507, 8.3], [1.562, 0.802, 10.998], [3.066, 2.214, 6.158], [4.083, 6.359, 12.478], [0.346, 6.641, 6.0], [4.383, 4.133, 19.308], [8.434, 4.322, 16.336], [9.723, 0.23, 19.7], [2.518, 0.527, 21.938], [5.929, 0.32, 19.795], [7.768, 9.619, 21.459], [4.279, 9.513, 19.383], [6.016, 7.214, 23.472], [9.503, 1.212, 17.751], [5.21, 8.28, 17.002], [9.813, 5.539, 19.769], [5.964, 1.575, 18.136], [9.517, 5.775, 21.949], [2.514, 4.401, 23.423], [7.771, 3.11, 23.045], [7.679, 8.422, 17.584], [4.269, 8.362, 23.043], [5.938, 2.957, 19.437], [0.769, 6.891, 21.657], [4.266, 1.646, 21.652], [4.268, 6.893, 21.654], [2.515, 9.651, 23.406], [9.378, 8.185, 19.597], [7.755, 9.445, 19.461], [1.945, 4.684, 17.486], [1.053, -0.243, 17.654], [8.02, 2.631, 17.257], [0.729, 7.469, 17.959], [9.516, 7.213, 23.472], [2.518, 5.774, 21.949], [2.416, 0.216, 19.722], [0.871, 4.254, 19.278], [4.179, 0.332, 17.866], [10.08, 4.89, 17.37], [6.017, 5.777, 21.946], [2.563, 1.672, 18.092], [9.521, 1.96, 23.466], [9.778, 3.755, 15.017], [7.768, 8.365, 23.044], [5.085, 5.518, 14.927], [7.773, 4.369, 21.466], [0.772, 1.645, 21.647], [0.763, 9.616, 21.459], [5.796, 5.624, 19.858], [6.02, 9.657, 23.415], [2.782, 8.212, 19.122], [4.273, 9.618, 21.46], [9.522, 4.403, 23.423], [0.739, 9.166, 19.427], [2.518, 1.957, 23.472], [7.601, 5.76, 17.589], [8.972, 7.613, 13.285], [4.263, 4.367, 21.466], [4.267, 3.11, 23.047], [1.065, 9.927, 14.919], [6.018, 4.404, 23.417], [2.644, 6.55, 17.886], [6.028, 6.751, 18.278], [9.354, 6.684, 18.192], [2.44, 5.567, 19.76], [7.766, 6.894, 21.655], [9.52, 0.526, 21.939], [6.018, 1.963, 23.468], [0.768, 8.36, 23.044], [6.018, 0.528, 21.94], [2.52, 7.211, 23.475], [9.517, 9.655, 23.414], [7.769, 1.645, 21.652], [2.176, 7.831, 13.182], [0.464, 2.454, 18.325], [0.77, 3.109, 23.045], [0.768, 4.365, 21.464], [0.474, 1.399, 13.284], [0.74, 8.259, 15.949], [2.402, 7.192, 15.96], [5.984, 8.303, 19.592], [3.381, 6.297, 14.354], [2.92, 9.939, 13.335], [2.517, 3.866, 12.418], [7.744, 0.454, 18.21], [6.652, 3.421, 14.92], [4.442, 5.663, 17.777], [6.46, 4.808, 12.652], [8.85, 8.11, 11.374], [4.67, 0.609, 14.893], [1.037, 3.984, 15.787], [4.199, 2.75, 17.561], [6.409, 0.084, 16.176], [7.992, 1.853, 14.666], [10.208, 9.692, 17.312]]}, "run_times": ["melt and quench of 2 cells with the learned potential PET-MAD, 64 runs (162 atoms): 2,800 to 8,957 s each on 4 vCPUs (AMD EPYC, Intel Xeon).", "r²SCAN relaxation, 122 runs (162 atoms): 133 to 1,452 s each on 16 vCPUs (AMD EPYC, Intel Xeon).", "HSE06 single point, 2 runs (162 atoms): 422 to 810 s each on 16 vCPUs (AMD EPYC, Intel Xeon)."]}